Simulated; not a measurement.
{"formula": "La4Ru3C5", "space_group": "C2/m", "property": "Bader charges", "method": {"name": "r²SCAN, with Bader's analysis of the density", "program": "our DFT code", "known_error": "In our tests on over 100 crystals, our DFT code's and VASP's mean charges of an element differed by 0.01 e in the median, and by about 0.3 e at most, in perchlorates, where our DFT code's match a calculation with all the electrons."}, "notes": ["Sites are numbered by element in the order of the structure's list, and are given only where an element's atoms differ by 0.05 e or more.", "A Bader charge is not an oxidation state: in a salt it's usually smaller, and in an alloy it also counts how the atoms share the space.", "Our own script averages the atoms' charges, and gives any maximum of the density on a bond between two like atoms of a non-metal or metalloid to those atoms.", "Electrons between the atoms, as in an electride, count as an atom's unless the density has a maximum there."], "values": {"mean_charges_e": {"La": 1.58, "Ru": -0.37, "C": -1.05}, "charges_of_unlike_sites_e": {"Ru1": -0.21, "Ru2": -0.44, "C1": -1.24, "C2": -1.03, "C3": -0.96}, "mean_basin_volumes_Å3": {"La": 21.9, "Ru": 21.6, "C": 13.1}}, "structure": {"cell": {"a": 12.065, "b": 4.003, "c": 9.916, "beta": 114.46}, "sites": [["La", "4i", 0.1003, 0, 0.3955], ["La", "4i", 0.2583, 0, 0.8363], ["Ru", "2a", 0, 0, 0], ["Ru", "4i", 0.4525, 0, 0.173], ["C", "2b", 0, 0.5, 0], ["C", "4i", 0.309, 0, 0.3863], ["C", "4i", 0.3872, 0, 0.3225]], "relaxed_in": "r²SCAN", "starting_structure": "a calculated one from the Alexandria database"}, "ground_state": {"method": "r²SCAN", "program": "our DFT code", "energy_above_hull_meV_per_atom": 77, "magnetic_order": "none"}, "run_times": {"this_property": ["Our DFT code, r²SCAN single point with Bader charges (12 atoms, 432 k-points): 23 s on 16 vCPUs (AMD EPYC)."]}}